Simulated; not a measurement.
{"property": "capture of carriers at a defect's level", "host": "α-quartz SiO₂", "formula": "SiO2", "space_group": "P3_221", "defect": "B on a site of Si", "symbol": "B_Si", "level": "(+1/0)", "method": "Every value is calculated by DFT, and not measured, in our plane-wave PAW DFT code. Each is under its method's name: the screened hybrid HSE06; DD-r²SCAN, which is r²SCAN with a share of 1/ε∞ = 0.417 of unscreened exact exchange; the middle-range hybrid HISS; or plain r²SCAN, whose gap is too narrow. The cell has 144 sites, on r²SCAN's lattice, with one mean-value k-point and smooth cutoffs centred on 510 eV (HSE06 and HISS) and 540 eV (DD-r²SCAN and r²SCAN). Each charge's start came from a search of many sites, shapes and spins in r²SCAN and HSE06, on an earlier build. HSE06 relaxed those starts. To find two states that a downhill path joins, one charge's structure is then given the other charge and relaxed. Each method relaxed both states at those spins, and followed each along the line through the minima, with closed shells kept unpolarised. Lower electronic states were searched for at both minima's structures, and not at the other points. The points take a looser SCF tolerance than the default, which moved a test's energy by under 0.2 meV. Where the carrier leaves its orbital on the defect, the difference of the two curves is extended as a straight line. Levels have Kumagai and Oba's correction (Phys. Rev. B 89, 195205), and count from that method's own band edges. The ions beyond the cell are added, as a second vibration that a point charge displaces, to the relaxation energies, Huang–Rhys factors, light, barriers and cross-sections. Cross-sections follow Alkauskas, Yan and Van de Walle (Phys. Rev. B 90, 075202), on each method's anharmonic curves. All take HSE06's electron–phonon coupling with the bands within 26 meV of the edge, uncorrected for the cell's charge, and a point charge's Sommerfeld factor at HSE06's harmonic mean mass. That analysis is by our own code. There is no spin–orbit coupling, dispersion term, vibrational entropy or narrowing of the gap by vibrations.", "lab_check": {"result": "This kind missed most of the marks that were set before it was compared with measurements. Only its levels passed. The figures are HSE06's, mostly for Si, Ge and GaN, and no gate oxide or silicon nitride was checked.", "levels": "Passed in HSE06 and DD-r²SCAN, and missed in the other two. 55 of 57 were found, and missed by 0.13 eV on average (10% of the gap), and by up to 0.67. DD-r²SCAN's missed by 0.13, HISS's by 0.18 and r²SCAN's by 0.28. Differences within a host missed by 0.14 eV, which is 90% of their mean size, though those over 0.2 eV had the right sign in 93% of pairs. The only three in oxides (Ga₂O₃ and ZnO) were all about 0.4 eV too shallow (34 to 71% of their depth). HSE06's gaps of GaN and AlN are 8% too narrow, and the other hybrids' 5 to 16% too wide. Oxides' gaps may be further off.", "relaxation_energies": "Missed. 20 were too large by 0.17 eV on average (53% of the measured mean), as an offset and not a factor, and the other hybrids' were larger still. In GaN about 0.07 eV of that comes from how the measured ones are defined. Changes within a host were good to 28%, and those over 0.1 eV had the right sign in 96% of pairs. Ten phonon energies were 37% too low, largely as they leave out the ions beyond the cell.", "light": "Missed. All 16 energies were too low, by 0.45 eV on average (17%; DD-r²SCAN's missed by 12% and HISS's by 11%) and by up to 1.3 in ZnO, though changes over 0.2 eV within a host all had the right sign. Ten widths in GaN were within 11% on average, but their order was unreliable.", "cross_sections": "Missed badly. 30 of 44 got a value. The 16 that release under three times their relaxation energy were off by a median factor of 10, and by up to 10⁵. The other 14 were off by a median factor of about 6,000, and by up to 10¹⁰ or more, nearly all too low, as were all 7 at attractive centres.", "barriers": "Missed. The cross-sections' own had a value for only 11, which missed by 0.02 eV on average, or as much as their size. Of the 16 classical barriers on the curves, 8 were under 0.1 eV, and the rest were 0.12 to 2.3 eV. So a high barrier or a small cross-section here doesn't show that the real capture is slow."}, "known_error": "A random sample, of 69 levels of 25 defects, was repeated in HSE06 in a cell about twice as large, at one k-point. In gaps over 2 eV the levels moved by 0.3% of the gap on average, the relaxation energies by 1.5% of their mean and the barriers by 5% of theirs. In narrower gaps those were 1.3%, 7% and 27%, the last mostly in a few cases. Cross-sections typically moved under twofold, but at worst by over 10⁵ (in Ge). By the later, fuller set of those repeats, about one in nine distances between the minima, and one in seven Huang–Rhys factors, moved by 10% or more. Searching 26 crossings in all coordinates changed their barriers by about 20% of their mean, and lowered 5 by over 0.1 eV. In a small cell, VASP's HSE06 repeated 172 sums of the two relaxation energies to 0.3% of their mean in the wider gaps, and to 0.5% in the narrower. In one more it ended in another electronic state, and was 55% higher. A barrier that rests on an extended curve is rough. Searching 61 defects again, with three times the random moves, found a lower state at 7 of their 183 stable charges (4%).", "definitions": "Q is the mass-weighted distance along the straight line from the higher charge's minimum (x = 0) to the lower's (x = 1). A charge's relaxation energy is its energy at the other's structure above its own minimum. Its phonon energy is from the cell's curvature along Q about that minimum, and its Huang–Rhys factor counts the phonons in its relaxation. A barrier on the curves is the least classical energy at which the two states meet, with the carrier at its band's edge. Tunnelling or a crossing off the line can make a real activation energy far lower, and a repulsive centre's field adds to it. Marcus's is (released − λ)²/4λ, for the mean relaxation energy λ, where the two are within twofold. A capture is inverted if it releases more than the final charge's relaxation energy. Light's energies are vertical ones, between the level and that band's edge. They're given where they lie in the gap and both charges keep the carrier on the defect, and don't show that it glows. A width is at half height, for a Gaussian. It takes one vibration along the line for all those in the cell, and so is narrower than they would give wherever soft and stiff ones both take part. A cross-section is for direct capture by many phonons alone, into one final structure, and is the coefficient over √(3kT/m), with the density-of-states mass. It leaves out capture through excited or hydrogen-like states, other vibrations, Auger capture and light, so a real one can be far larger. The carrier is taken to be in its band, though many oxides trap holes by themselves. A host's atom between the sites, with an empty site beside it, has sometimes just swung aside by about 1 Å, with its bonds whole. A small v is a vacancy.", "notes_with_values_in_HSE06_unless_they_name_another_method": ["Some of these results are doubtful; see the notes after them."], "band_gap_eV": {"HSE06": 7.82, "DD-r²SCAN": 10.58, "HISS": 8.97, "r²SCAN": 6.61}, "level_above_valence_band_eV": {"HSE06": 0.09, "DD-r²SCAN": 1.52, "HISS": 0.44, "r²SCAN": -0.03}, "distance_between_the_minima_u½Å": {"HSE06": 4.2, "DD-r²SCAN": 4.15, "HISS": 4.05, "r²SCAN": 4.65}, "longest_move_of_an_atom_Å": {"HSE06": 0.59, "DD-r²SCAN": 0.57, "HISS": 0.57, "r²SCAN": 0.65}, "part_of_each_relaxation_energy_from_ions_beyond_the_cell_eV": 0.33, "states": [{"charge": 1, "net_spin_μB": 2, "structure_in_HSE06": "One B lies on a 4-fold site of Si, with 4 O at 1.37 to 1.55 Å.", "relaxation_is_a_rough_one_from_an_extended_curve_in": "HSE06, HISS and r²SCAN", "relaxation_energy_eV": {"HSE06": 1.18, "DD-r²SCAN": 1.46, "HISS": 1.51, "r²SCAN": 0.93}, "phonon_energy_meV": {"HSE06": 38, "DD-r²SCAN": 37, "HISS": 38, "r²SCAN": 59}, "Huang_Rhys_factor": {"HSE06": 25.0, "DD-r²SCAN": 33.0, "HISS": 34.0, "r²SCAN": 13.0}}, {"charge": 0, "net_spin_μB": 1, "structure_in_HSE06": "One B lies 0.60 Å from a 4-fold site of Si, with 3 O at 1.37 Å.", "relaxation_energy_eV": {"HSE06": 1.29, "DD-r²SCAN": 2.15, "HISS": 1.94, "r²SCAN": 0.55}, "phonon_energy_meV": {"HSE06": 29, "DD-r²SCAN": 35, "HISS": 35, "r²SCAN": 24}, "Huang_Rhys_factor": {"HSE06": 36.0, "DD-r²SCAN": 54.0, "HISS": 49.0, "r²SCAN": 12.0}}], "electron_capture": {"reaction": "B_Si(+1) + e⁻ → B_Si(0)", "centre": "attractive", "energy_released_eV": {"HSE06": 7.74, "DD-r²SCAN": 9.06, "HISS": 8.53, "r²SCAN": 6.63}, "barrier_rests_on_an_extended_curve_in": "HSE06, DD-r²SCAN and HISS", "barrier_on_the_curves_eV": {"HSE06": "over 2.5", "DD-r²SCAN": "over 2.5", "HISS": "over 2.5", "r²SCAN": "over 2.5"}, "Marcus's_barrier_eV": {"HSE06": "over 2.5", "DD-r²SCAN": "over 2.5", "HISS": "over 2.5", "r²SCAN": "over 2.5"}, "emitted_light_eV": {"HSE06": 6.45, "DD-r²SCAN": 6.91, "HISS": 6.59, "r²SCAN": 6.09}, "its_width_at_0_K_eV": {"r²SCAN": 0.49}, "absorbed_light_that_frees_the_carrier_eV": {"DD-r²SCAN": 10.52}, "doubts_on_the_cross_section": "In HSE06 the capture releases over three times its relaxation energy, where one vibration gives far too little, and other routes usually take over. The coupling along the line is very weak, as it is where symmetry forbids it, so other vibrations, or a band just past the edge, may carry the capture. The coupling was taken at a minimum beyond the stretch over which the curves follow one orbital, so it may be another orbital's. An attractive centre often captures much faster through its hydrogen-like states.", "direct_multiphonon_cross_section_at_300_K_cm²": {"HSE06": "under 1e-24", "DD-r²SCAN": "under 1e-24", "HISS": "under 1e-24", "r²SCAN": "under 1e-24"}, "in_HSE06": {"coupling_eV_per_u½Å": 0.0003, "coupling_taken_at": "B_Si(+1)", "Sommerfeld_factor_at_300_K": 25.0}}, "hole_capture": {"reaction": "B_Si(0) + h⁺ → B_Si(+1)", "centre": "neutral", "energy_released_eV": {"HSE06": 0.09, "DD-r²SCAN": 1.52, "HISS": 0.44, "r²SCAN": -0.03}, "barrier_rests_on_an_extended_curve_in": "HSE06, DD-r²SCAN and HISS", "barrier_on_the_curves_eV": {"DD-r²SCAN": 0.0}, "Marcus's_barrier_eV": {"HSE06": 0.27, "DD-r²SCAN": 0.01, "HISS": 0.24, "r²SCAN": 0.2}, "emitted_light_eV": {"DD-r²SCAN": 0.06}, "absorbed_light_that_frees_the_carrier_eV": {"HSE06": 1.37, "DD-r²SCAN": 3.67, "HISS": 2.39, "r²SCAN": 0.52}, "doubts_on_the_cross_section": "The coupling was taken at a minimum beyond the stretch over which the curves follow one orbital, so it may be another orbital's. A value over 1.0e-14 cm² passes what s-wave scattering allows at 300 K, so it only shows that the capture is very fast.", "direct_multiphonon_cross_section_at_300_K_cm²": {"HSE06": 1.8e-19, "DD-r²SCAN": 2e-14, "HISS": 3.4e-18}, "its_range_among_the_hybrids_in_decades": 5.0, "in_HSE06": {"coupling_eV_per_u½Å": 0.017, "coupling_taken_at": "B_Si(+1)", "Sommerfeld_factor_at_300_K": 1.0, "coefficient_at_300_K_cm³_per_s": 1e-12, "cross_section_cm²": {"150 K": 7.6e-23, "450 K": 3.5e-18}, "its_activation_energy_near_300_K_eV": 0.22}}, "agreement_between_methods": {"the_level_lies": {"in the gap's lower half": "HSE06, DD-r²SCAN and HISS", "outside the gap": "r²SCAN"}, "the_lower_barrier_on_the_curves_is": {"the hole's": "HSE06, DD-r²SCAN, HISS and r²SCAN"}, "the_electron's_capture_is": {"inverted": "HSE06, DD-r²SCAN, HISS and r²SCAN"}, "the_hole's_capture_is": {"not inverted": "HSE06, HISS and r²SCAN", "inverted": "DD-r²SCAN"}, "range_of_λ_among_the_hybrids_as_percent_of_its_mean": 36}, "atoms_in_HSE06": {"orbital_that_takes_the_carrier": "By Löwdin's projections at x = 0.4 and one k-point, which can make like atoms differ, it has 42% on O3 (mostly p), 26% on O2 (mostly p), 6% on O5 (mostly p) and 6% on O1 (mostly p), and 4% on the half of the atoms that is furthest from the defect.", "bonds_and_near_distances_that_change_most_Å_from_+1_to_0": ["O4–B1 1.554 → 2.397", "O2–O4 2.35 → 2.81", "O3–O4 2.40 → 2.73", "O2–O3 2.26 → 2.40", "O3–B1 1.489 → 1.366", "Si3–O3 1.713 → 1.606", "Si2–O4 1.715 → 1.656", "Si1–O2 1.666 → 1.612", "O2–B1 1.416 → 1.373"], "columns": "atom | place at x = 0, in Å from the defect's middle | move to x = 1, in Å | moments at x = 0 and 1, in μB | Bader charges likewise", "nearest_atoms": ["B1 | 0.00 0.00 0.00 | -0.34 -0.33 0.35 | 0.03 0.00 | 2.46 2.46", "O1 | -0.77 1.00 0.54 | -0.18 -0.13 0.09 | 0.06 0.00 | -1.61 -1.65", "O2 | 0.89 -0.73 0.82 | -0.16 0.01 0.29 | 0.35 0.01 | -1.38 -1.66", "O3 | -0.82 -1.08 -0.61 | -0.12 -0.07 0.05 | 0.60 0.01 | -1.12 -1.66", "O4 | 0.89 0.51 -1.17 | 0.18 -0.01 -0.22 | 0.69 0.87 | -1.03 -0.86", "Si1 | 1.42 -2.06 1.67 | -0.04 0.01 0.07 | 0.01 0.00 | 3.35 3.35", "Si2 | 1.49 1.98 -1.82 | 0.04 0.03 -0.09 | 0.02 0.04 | 3.34 3.33", "Si3 | -0.95 -2.28 -1.83 | -0.04 0.05 0.08 | 0.02 0.00 | 3.34 3.35", "O5 | -2.02 -1.70 -2.86 | 0.00 -0.03 -0.04 | 0.04 0.00 | -1.64 -1.67"]}, "curves_in_HSE06": {"columns": "x | Q in u½Å | the cell's energy in eV above its own minimum, of B_Si(+1) | of B_Si(0). Brackets mark a point that the curve leaves out, as one charge's electrons are changing their state there or before it, and a dash one that wasn't obtained.", "points": ["-0.52 | -2.17 | 2.664 | –", "-0.45 | -1.90 | 1.680 | –", "-0.32 | -1.33 | 0.561 | (1.528)", "0.00 | 0.00 | 0.000 | (0.955)", "0.20 | 0.84 | 0.069 | 0.782", "0.40 | 1.68 | 0.187 | 0.514", "0.60 | 2.52 | (0.275) | 0.253", "0.80 | 3.36 | (0.317) | 0.068", "1.00 | 4.20 | (0.352) | 0.000", "1.29 | 5.42 | (0.539) | 0.160", "1.56 | 6.55 | – | 0.608", "1.84 | 7.74 | – | 1.400", "2.14 | 9.00 | – | 2.591"]}, "host_crystal": {"primitive_cell_Å": ["4.9192 0.0000 0.0000", "-2.4596 4.2602 0.0000", "0.0000 0.0000 5.4160"], "supercell_matrix": [[-2, 1, 0], [-2, -3, 0], [2, 1, 2]], "nearest_image_Å": 13, "means_over_directions_in_r²SCAN": {"optical_permittivity": 2.4, "static_permittivity": 4.5, "mean_longitudinal_optical_phonon_meV": 124}, "masses_of_one_band_and_valley_in_HSE06": {"electron": {"density_of_states": 0.49, "harmonic_mean": 0.49}, "hole": {"density_of_states": 4.2, "harmonic_mean": 3.0}}}, "notes_on_the_results": {"notes_with_values_in_HSE06_unless_they_name_another_method": ["This B_Si(+1) lies 0.19 eV above the lowest that was found at that charge, and so is metastable. The level between the two charges' lowest states is at 0.28 eV from the valence band's edge.", "The search for starts, in HSE06 or r²SCAN, met a state well under its own lowest B_Si(+1), at this charge or another, in which the host had rearranged further or another defect had formed. That state wasn't taken as a start.", "In HSE06 and DD-r²SCAN the carrier changes its orbital on the defect between the minima. The curves keep to one orbital, so barriers beyond that change are less sure.", "In HISS the curves leave out one or more points at or between the minima, from where the energy or slope breaks from their trend, so barriers beyond that are less sure.", "In HISS a second electron changes its orbital between the two states, so a real capture probably passes through an excited state.", "In r²SCAN the level lies outside the gap, so one of the two charges would give up its carrier to a band.", "In r²SCAN an atom moves by over 0.6 Å, so one straight vibration describes the change only roughly.", "A level that involves a strongly relaxed state can depend on the cell. "]}, "run_times": ["HSE06 relaxation and search for lower electronic states in our DFT code, 4 runs (144 atoms): 22 to 37 s each on one H200.", "HSE06 in our DFT code: both charges' relaxations, the points of both curves, and the searches for lower electronic states (144 atoms): 191 s on one H200.", "HSE06 relaxation of the perfect supercell, and band edges in the primitive cell, in our DFT code (144 atoms): 15 s on one H200.", "HSE06 electron–phonon couplings with the band edges in our DFT code (144 atoms): 78 s on one H200.", "DD-r²SCAN in our DFT code: both charges' relaxations, the points of both curves, and the searches for lower electronic states (144 atoms): 317 s on one H200.", "DD-r²SCAN relaxation of the perfect supercell, and band edges in the primitive cell, in our DFT code (144 atoms): 14 s on one H200.", "HISS in our DFT code: both charges' relaxations, the points of both curves, and the searches for lower electronic states (144 atoms): 296 s on one H200.", "HISS relaxation of the perfect supercell, and band edges in the primitive cell, in our DFT code (144 atoms): 24 s on one H200.", "r²SCAN in our DFT code: both charges' relaxations, the points of both curves, and the searches for lower electronic states (144 atoms): 1,246 s on 32 vCPUs (Intel Xeon).", "r²SCAN relaxation of the perfect supercell, and band edges in the primitive cell, in our DFT code (144 atoms): 10 s on 32 vCPUs (AMD EPYC)."]}